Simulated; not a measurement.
{"formula": "Zr3I2Br4", "space_group": "P3m1", "property": "band gap", "method": {"name": "HSE06, without phonons or spin–orbit coupling, but for the values that name the coupling", "program": "dft", "known_error": "In our tests on 27 semiconductors to which it gave under 1 eV, HSE06 missed the measured gap by 0.2 eV on average."}, "notes": ["HSE06's band edges were sought on its k-mesh, at points where the ground state's bands lie at or near their edges, and where its own levels pointed to a narrower gap. So a place that symmetry doesn't fix is usually taken from those bands, and is only rough.", "The change that spin–orbit coupling makes to the gap is from HSE06 made self-consistent with it.", "In our tests on 16 gaps under 4 eV, HSE06 with the coupling was 0.2 eV narrower than measured on average, and it can be 1 eV narrower in an ionic crystal.", "Coordinates of k are in the reciprocal axes of the conventional cell."], "values": {"band_gap_eV": 0.8, "gap_type": "indirect", "valence_top_at": "H", "conduction_bottom_at": "near k = (0.15, 0.15, 0)", "least_direct_gap_eV": 1.61, "least_direct_gap_at": "near k = (0.15, 0.15, 0)", "band_gap_with_spin_orbit_eV": 0.72, "least_direct_gap_with_spin_orbit_eV": 1.53}, "structure": {"cell": {"a": 3.628, "c": 21.727}, "sites": [["Zr", "1a", 0, 0, 0], ["Zr", "1a", 0, 0, 0.3557], ["Zr", "1b", "1/3", "2/3", 0.6688], ["I", "1b", "1/3", "2/3", 0.0926], ["I", "1b", "1/3", "2/3", 0.9074], ["Br", "1a", 0, 0, 0.5863], ["Br", "1a", 0, 0, 0.7514], ["Br", "1b", "1/3", "2/3", 0.2732], ["Br", "1b", "1/3", "2/3", 0.4382]], "relaxed_in": "r²SCAN+rVV10", "starting_structure": "a calculated one from the Alexandria database"}, "ground_state": {"method": "r²SCAN+rVV10", "program": "dft", "energy_above_hull_meV_per_atom": 41, "band_gap_eV": 0.53, "band_gap_with_spin_orbit_eV": 0.47, "magnetic_order": "none"}, "run_times": {"this_property": ["HSE06 single point with band energies, 2 runs (9 atoms): 27 s (25 k-points, bands at 3 k-points) and 1.7 min (144 k-points, bands at 4 k-points) on 16 vCPUs (Intel Xeon).", "HSE06+SOC single point with band energies (9 atoms, 25 k-points, bands at 3 k-points): 4.5 min on 16 vCPUs (Intel Xeon).", "Together these used 1.8 vCPU-hours."]}}